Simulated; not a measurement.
{"formula": "Mg2Rh3Sn2", "space_group": "R3m", "property": "optical response and colour of a metal", "method": {"name": "r²SCAN", "program": "dft", "known_error": "In our tests on 21 metals, its reflectance near 633 nm missed the measured one by 4 percentage points in the median, but by 19 to 28 in copper, TiN and AuAl₂, and in an earlier test by 38 in VN."}, "notes": ["The spectrum is that of independent particles, without local fields or spin–orbit coupling. The free electrons' damping isn't calculated, but taken as 0.1 eV. The transitions between bands are smeared by 0.1 eV, and their lifetimes, which would smooth peaks and dips, are left out.", "A reflectance is a flat surface's at normal incidence, and the colour is that of its mirror reflection in daylight. They and ε are means over polarisations. The film is free-standing and has that mean ε, and the sunlight is AM1.5G. The sphere is far smaller than the wavelength, and a value for a range is a mean over photon energy.", "The lowest plasmon is taken as the first energy at which ε₁ rises through zero with an ε₂ under 2, or under 5 if that zero is sharp. The strongest peak of energy loss can lie far higher. Over 8 eV ε₁ often grazes zero, so the plasmon can be many eV wide, and another zero could have counted. Its energy hasn't been tested against measurement."], "values": {"unscreened_plasma_energy_of_free_electrons_eV": 4.86, "least_unscreened_plasma_energy_over_polarisations_eV": 3.95, "polarisation_of_plasmon_and_onset": "across c", "lowest_plasmon_eV": 15.59, "interband_onset_eV": null, "reflectance_percent": {"450 nm": 43, "550 nm": 55, "633 nm": 60, "650 nm": 61}, "permittivity_at_633_nm": {"ε1": -7.0, "ε2": 16}, "interband_ε2": {"0.5 eV": 48, "0.75 eV": 28, "1 eV": 15, "1.25 eV": 16, "1.5 eV": 24, "2 eV": 15, "3 eV": 7.6, "5 eV": 7.2}, "plasmonic_quality_−ε1/ε2_at_633_nm": 0.45, "colour_CIELAB": {"L*": 79, "a*": 1, "b*": 11, "C*": 11}, "sunlight_absorbed_by_an_opaque_piece_percent": 41, "daylight_through_a_10_nm_film_percent": 35, "width_of_hyperbolic_range_eV": 0.0, "absorption_of_a_small_sphere_in_water_um2_per_um3": {"400 to 700 nm": 25, "700 to 1350 nm": 6.5}, "mean_interband_ε2_from_800_to_2500_nm": 24}, "structure": {"cell": {"a": 4.432, "c": 21.458}, "sites": [["Mg", "3a", 0, 0, 0], ["Mg", "3a", 0, 0, 0.489], ["Rh", "3a", 0, 0, 0.1243], ["Rh", "3a", 0, 0, 0.616], ["Rh", "3a", 0, 0, 0.8713], ["Sn", "3a", 0, 0, 0.2496], ["Sn", "3a", 0, 0, 0.7431]], "relaxed_in": "r²SCAN", "starting_structure": "a calculated one from the Open Quantum Materials Database"}, "ground_state": {"method": "r²SCAN", "program": "dft", "energy_above_hull_meV_per_atom": 0, "magnetic_order": "none"}, "notes_on_the_results": {"notes": ["The free electrons' plasma energy is 4.86 eV (5.3 across c and 3.9 along c). The plasmon is given for light polarised across c, where the crystal conducts best. That polarisation's ε₁ first rises through zero at 3.24 eV, but with an ε₂ of 7.5 that is too damped to count as a plasmon. The lowest zero that is sharp, or has little loss, is the plasmon at 15.59 eV.", "Up to 8 eV, the mean ε₂ of the transitions between bands has a local peak of 25 at 1.5 eV. For light polarised across c, the ε₂ of the transitions between bands is already over 1 at 0.3 eV, the lowest energy that is looked at, so no onset is given. A clear window, in which it stays under 1 just above the plasmon, is looked for only where the plasmon lies under 5 eV.", "At 633 nm, depending on the polarisation, it reflects 60% across c and 62% along c, a contrast of 2 points.", "The absorption of a small sphere of it in water has no strong, clear peak between 0.5 and 5 eV, but rises to 58 μm² per μm³ by 5 eV. The sphere's plasmon needs ε₁ near −3.5 and a small ε₂.", "From 5.36 eV to 5.81 eV, ε₁ is negative for one polarisation and positive for another, and that is the widest of several such stretches. But to count as hyperbolic it has to be larger in size than ε₂ in both, and no such range is 0.05 eV wide. Within that stretch it comes nearest at 5.52 eV, where ε is −0.30 + 6.0i across c and 0.29 + 5.8i along c."]}, "run_times": {"this_property": ["r²SCAN single point with independent-particle optics (7 atoms, 500 k-points, 52 empty bands): 52 min on 4 vCPUs (AMD EPYC)."]}}